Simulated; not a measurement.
{"formula": "C12H32Br2CuO10", "space_group": "P-1", "property": "refractive index and optical absorption", "method": {"name": "r²SCAN+rVV10 by independent particles, moved to HSE06's gap, without excitons, local fields, phonons or spin–orbit coupling", "program": "dft", "known_error": "We have no test on magnets, and in our tests on 54 other crystals with direct gaps over 1.2 eV, it missed the refractive index measured below the gap by 3% on average."}, "notes": ["In a magnet one shift for all transitions is crude, and those within an ion's own shell, which colour many such crystals, are missing. Local fields, which are strong in a molecule or a molecular ion, would lower the index most along its bonds, and can halve the birefringence, though they hardly changed a carbonate's.", "The onsets share the error of HSE06's gap. In our tests on nine magnetic oxides of copper, HSE06's gap was always wider than the measured one, by 1.4 eV on average.", "Coordinates of k are in the reciprocal axes of the conventional cell.", "The remaining notes are on the crystal's structure and ground state.", "r²SCAN binds monovalent Cu in oxides too weakly against divalent Cu and the metal, by about 0.1 eV for each Cu atom in our test against measurement. So it makes Cu₂O unstable against CuO and Cu, though the real one is stable. r²SCAN binds monovalent Cu in halides too weakly against divalent Cu and the metal, by 0.3 to 0.5 eV for each Cu atom in our tests against measurement. So it makes the real CuCl, CuBr and CuI unstable, and halides with less Cu too stable.", "Without a U, the gap in r²SCAN+rVV10 of a compound with moments on an open d shell can be several times too narrow.", "r²SCAN+rVV10 can choose the wrong magnetic order, or give one to a crystal that really has none."], "caution": "The crystal's structure or ground state is in some doubt; see the notes after the results.", "structure": {"cell": {"a": 7.113, "b": 8.261, "c": 9.855, "alpha": 73.8, "beta": 68.43, "gamma": 73.18}, "sites": [["Cu", "1a", 0, 0, 0], ["H", "2i", 0.0526, 0.9107, 0.4188], ["H", "2i", 0.0692, 0.736, 0.6642], ["H", "2i", 0.1821, 0.735, 0.326], ["H", "2i", 0.1642, 0.5588, 0.5704], ["H", "2i", 0.1957, 0.0648, 0.7139], ["H", "2i", 0.2545, 0.9881, 0.1486], ["H", "2i", 0.2325, 0.8623, 0.7825], ["H", "2i", 0.2696, 0.2876, 0.0999], ["H", "2i", 0.28, 0.4242, 0.295], ["H", "2i", 0.3154, 0.1387, 0.4711], ["H", "2i", 0.2776, 0.4852, 0.7918], ["H", "2i", 0.4874, 0.8843, 0.1941], ["H", "2i", 0.4352, 0.1968, 0.5451], ["H", "2i", 0.4588, 0.4804, 0.1171], ["H", "2i", 0.5325, 0.1794, 0.0788], ["H", "2i", 0.4925, 0.4889, 0.6253], ["C", "2i", 0.2055, 0.8368, 0.3663], ["C", "2i", 0.2095, 0.657, 0.6008], ["C", "2i", 0.326, 0.952, 0.2372], ["C", "2i", 0.3871, 0.2341, 0.1573], ["C", "2i", 0.3548, 0.5681, 0.6904], ["C", "2i", 0.4206, 0.3737, 0.2106], ["O", "2i", 0.1354, 0.9737, 0.7972], ["O", "2i", 0.3211, 0.103, 0.2822], ["O", "2i", 0.298, 0.1819, 0.5582], ["O", "2i", 0.3162, 0.7637, 0.4709], ["O", "2i", 0.4156, 0.6963, 0.7267], ["Br", "2i", 0.0387, 0.6937, 0.0739]], "relaxed_in": "r²SCAN+rVV10", "starting_structure": "a measured one from the Crystallography Open Database"}, "values": {"refractive_index_at_long_wavelengths": 1.59, "electronic_permittivity": 2.54, "refractive_index_at_589_nm": 1.61, "refractive_index_at_589_nm_by_polarisation": {"nearly perpendicular to the bc plane": 1.57, "at 4° from c": 1.58, "at 20° from b": 1.69}, "birefringence_at_long_wavelengths": 0.093, "birefringence_at_589_nm": 0.115, "abbe_number": 35, "onset_of_direct_absorption_at_1_per_μm_eV": 3.45, "onset_above_band_gap_eV": 0.25, "onset_of_direct_absorption_at_10_per_μm_eV": 4.48, "direct_absorption_at_589_nm_per_μm": 0, "efficiency_of_an_ideal_solar_cell_0.5_μm_thick_by_direct_absorption_percent": 1.1}, "ground_state": {"method": "r²SCAN+rVV10", "program": "dft", "energy_above_hull_meV_per_atom": 163, "magnetic_order": "ferromagnetic", "kind_of_order_is_decided_in_this_method": false}, "notes_on_the_results": {"notes": ["Every transition is moved up by 1.54 eV, which makes the least direct gap 3.42 eV, as in HSE06. The band gap in HSE06 is 3.20 eV, and without a phonon or the flip of a spin nothing is absorbed between the two.", "The transition across r²SCAN+rVV10's least direct gap, at the zone-boundary point k = (0.5, 0, 0), is forbidden or nearly so: its Kane energy 2|p|²/m is under 0.01 eV. No transition at that point up to 3.0 eV higher has a mean Kane energy of 1 eV.", "Some polarisation reaches 1 per μm at 3.42 eV, and each has done so by 6.97 eV. But they don't all reach it at once until 7.25 eV.", "Up to 10 eV, the mean ε₂, smoothed by 0.1 eV, has peaks of 0.98 at 4.6 eV and 1.4 at 8.6 eV.", "The remaining notes are on the crystal's structure and ground state.", "The crystal's relaxation moved far from the starting structure.", "Its volume ends 9% smaller than in the measured structure from which it began. The calculation leaves out thermal and zero-point expansion.", "The magnetic order is undecided, since the lowest states are too close to rank with confidence. The spins lie 7.1 Å or more apart and hardly couple, so they would be paramagnetic at all but the lowest temperatures.", "The gap depends on the order: in r²SCAN+rVV10 and on the same k-points, another state, with opposed spins and no net moment, has a gap that is 0.11 eV wider."]}, "run_times": {"this_property": ["HSE06 single point with band energies (57 atoms, 18 k-points, bands at 6 k-points, spin-polarised): 34 s on 32 vCPUs (Intel Xeon).", "r²SCAN+rVV10 single point with independent-particle optics (57 atoms, 96 k-points, 48-point k-mesh for the optics, 216 bands, k·p interpolation between the k-points, spin-polarised): 63 s on 16 vCPUs (AMD EPYC).", "r²SCAN+rVV10 single point with independent-particle optics (57 atoms, 96 k-points, 1 k-point for the optics, 72 empty bands, spin-polarised): 2.7 min on 16 vCPUs (Intel Xeon).", "Together these used 78 vCPU-minutes."]}}